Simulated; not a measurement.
{"formula": "TiMo5Ga2", "space_group": "P-4m2", "property": "orbital make-up of the electronic states", "method": {"name": "r²SCAN, with Löwdin's projections of the states", "program": "our DFT code", "known_error": "In our tests on 61 crystals, our DFT code and VASP agreed within 0.05 eV on a centre and 1 point on a share nine times in ten, but another choice of orbitals often changes a share by 10 to 60% of itself, and typically moves a centre by 0.1 eV, or by 0.3 for an early metal's d and 0.7 for a metal's p."}, "notes": ["Our DFT code projects the states on free atoms' orbitals, made orthogonal by Löwdin's method, and our own script averages over energy, so counts and shares are approximate.", "A shell's centre is the mean energy of the middle 80% of its filled states, over all its element's atoms, and its marks are the means around their 10% and 90% points. Its count includes its share of the bonds, so a formally empty shell has one too.", "Energies are from the Fermi level, and states are counted down to −17 eV. A shell may have gaps between its marks, so its centre is a mean and needn't be a level. Weight in a distant band can pull a mark far out, and the centre too.", "Densities of states are of both spins, and are converged to about 5%, except beside narrow peaks and in dips. Those at the Fermi level are averaged over about 0.1 eV, so beside a steep edge they take in its tail.", "The rest of the states lies in shells that aren't named, such as most elements' outer s, or in no orbital, as between the atoms. Most metals' empty p shells aren't projected on, so their neighbours' counts and shares take in part of that weight."], "structure": {"cell": {"a": 4.968, "c": 4.91}, "sites": [["Ti", "1a", 0, 0, 0], ["Mo", "1d", 0, 0, 0.5], ["Mo", "4k", 0.2504, 0.5, 0.254], ["Ga", "2g", 0, 0.5, 0.7542]], "relaxed_in": "r²SCAN", "starting_structure": "a calculated one from the Open Quantum Materials Database"}, "values": {"filled_shells": {"Ti 3d": {"electrons_per_atom": 2.9, "centre_eV": -1.66, "lower_mark_eV": -4.0, "upper_mark_eV": -0.3}, "Mo 4d": {"electrons_per_atom": 5.3, "centre_eV": -2.29, "lower_mark_eV": -4.5, "upper_mark_eV": -0.5}, "Ga 4s": {"electrons_per_atom": 1.0, "centre_eV": -7.34, "lower_mark_eV": -8.3, "upper_mark_eV": -3.7}, "Ga 4p": {"electrons_per_atom": 2.4, "centre_eV": -3.01, "lower_mark_eV": -4.8, "upper_mark_eV": -0.8}}, "states_at_the_fermi_level_per_eV_per_atom": 0.55, "mean_states_per_eV_per_atom_in_ranges_from_the_fermi_level": {"−1.5 to 0 eV": 0.94, "−0.3 to 0 eV": 0.6, "0 to 0.3 eV": 0.4, "0 to 1.5 eV": 0.47}, "shares_at_the_fermi_level_percent": {"Mo 4d": 61, "Ti 3d": 21, "Ga 4p": 9, "Ga 4s": 1, "the rest": 7}, "states_at_the_fermi_level_per_eV_per_atom_of_its_element": {"Ti 3d": 0.94, "Mo 4d": 0.54, "Ga 4s": 0.031, "Ga 4p": 0.19}}, "ground_state": {"method": "r²SCAN", "program": "our DFT code", "energy_above_hull_meV_per_atom": 5, "magnetic_order": "none"}, "notes_on_the_results": {"notes": ["Within 1.5 eV of the Fermi level the density of states, per eV and atom and averaged over about 0.1 eV, is highest (1.66) at −0.60 eV. It stays above half of that from −1.18 to −0.28 eV. Within 1.5 eV of the Fermi level it is lowest (0.35) at +0.20 eV."]}, "run_times": {"this_property": ["Our DFT code, r²SCAN single point with density of states (8 atoms, 7×7×7 k-mesh, 2,366-point k-mesh for the density of states): 77 s on 4 vCPUs (AMD EPYC)."]}}